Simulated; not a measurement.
{"formula": "ZrZn3", "space_group": "P6_3/mmc", "property": "Bader charges", "method": {"name": "r²SCAN, with Bader's analysis of the density", "program": "our DFT code", "known_error": "In our tests on over 100 crystals, our DFT code's and VASP's mean charges of an element differed by 0.01 e in the median, and by about 0.3 e at most, in perchlorates, where our DFT code's match a calculation with all the electrons."}, "notes": ["A Bader charge is not an oxidation state: in a salt it's usually smaller, and in an alloy it also counts how the atoms share the space.", "Our own script averages the atoms' charges, and gives any maximum of the density on a bond between two like atoms of a non-metal or metalloid to those atoms.", "Electrons between the atoms, as in an electride, count as an atom's unless the density has a maximum there."], "structure": {"cell": {"a": 5.851, "c": 4.32}, "sites": [["Zr", "2c", "1/3", "2/3", 0.25], ["Zn", "6h", 0.8437, 0.6874, 0.25]], "relaxed_in": "r²SCAN", "starting_structure": "a calculated one from the Materials Project"}, "values": {"mean_charges_e": {"Zr": 1.39, "Zn": -0.46}, "mean_basin_volumes_Å3": {"Zr": 15.1, "Zn": 16.3}}, "ground_state": {"method": "r²SCAN", "program": "our DFT code", "energy_above_hull_meV_per_atom": 0, "magnetic_order": "none"}, "run_times": {"this_property": ["Our DFT code, r²SCAN single point with Bader charges (8 atoms, 972 k-points): 18 s on 4 vCPUs (AMD EPYC)."]}}